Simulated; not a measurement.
{"formula": "La3Zn2Sn", "space_group": "P-3m1", "property": "relaxed structure and formation energy", "method": {"name": "r²SCAN", "program": "dft", "known_error": "On alloys and other crystals with few anions or none in our tests, it missed measured formation enthalpies by 0.05 eV per atom and volumes by 1.5% on average. Its competing phases and elements may have used any of our builds. Put on one zero, their energies agreed within 0.13 meV per atom in nine of ten, but about one magnetic run in fifty ended in another state."}, "notes": ["A learned potential took the relaxation's first steps, and DFT finished it. No distortion of lower symmetry was looked for, except any that an order of spins or orbitals brings, so the crystal may be unstable against one.", "The values with spin–orbit coupling rest on a further run, with no atom moved. All the others leave it out.", "The hull is built from a list of measured and predicted phases of these elements, in the same method. Most of those were relaxed by a learned potential and then loosely by DFT, which in a few left the potential's cell as it was.", "The states at the Fermi level are averaged over about 0.1 eV.", "A label such as La1 counts that element's sites, in the structure's order.", "The formation energy is relative to double hcp La, hcp Zn and grey Sn.", "Our list of phases has no other structure of this formula, so none was compared.", "r²SCAN puts grey tin, the reference for Sn, about 0.1 eV per atom too far below white tin, the metal (against the real difference in Mehl et al., arXiv:2010.07168). So a metal's formation energy can be about 0.1 eV too high for each Sn atom, as our fit to measured intermetallics also finds, with a wide scatter. That changes its energy above the hull only where elemental Sn is a competing phase."], "structure": {"cell": {"a": 5.402, "c": 13.413}, "sites": [["La", "2c", 0, 0, 0.2406], ["La", "2d", "1/3", "2/3", 0.0771], ["La", "2d", "1/3", "2/3", 0.5852], ["Zn", "1a", 0, 0, 0], ["Zn", "1b", 0, 0, 0.5], ["Zn", "2d", "1/3", "2/3", 0.8449], ["Sn", "2d", "1/3", "2/3", 0.3314]], "relaxed_in": "r²SCAN", "before_relaxation": {"source": "a calculated one from the Alexandria database", "space_group": "P-3m1", "cell": {"a": 5.403, "c": 13.399}, "sites": [["La", "2c", 0, 0, 0.2419], ["La", "2d", "1/3", "2/3", 0.0772], ["La", "2d", "1/3", "2/3", 0.5845], ["Zn", "1a", 0, 0, 0], ["Zn", "1b", 0, 0, 0.5], ["Zn", "2d", "1/3", "2/3", 0.8424], ["Sn", "2d", "1/3", "2/3", 0.3309]]}}, "values": {"formation_energy_eV_per_atom": -0.506, "energy_above_hull_meV_per_atom": 70, "cohesive_energy_eV_per_atom": 3.51, "band_gap_eV": 0.0, "states_at_fermi_level_per_eV_per_atom": 0.86, "unenhanced_sommerfeld_coefficient_mJ_per_K2_per_mol_of_atoms": 2.03, "density_g_per_cm3": 6.53, "volume_Å3_per_atom": 28.24, "magnetic_order": "none", "formation_energy_with_spin_orbit_eV_per_atom": -0.508, "band_gap_with_spin_orbit_eV": 0.0, "states_at_fermi_level_with_spin_orbit_per_eV_per_atom": 0.86, "dimensions_of_bonding": 3, "is_polar": false, "nearest_neighbours_Å": {"La–Zn": 3.11, "La–Sn": 3.31}, "neighbours": {"La1": "5 Zn (1 at 3.23, 3 at 3.32 and 1 at 3.48 Å), 3 Sn at 3.35 Å and 6 La (3 at 3.81 and 3 at 3.90 Å)", "La2": "7 Zn (1 at 3.11 and 6 at 3.29 Å), 1 Sn at 3.41 Å and 6 La (3 at 3.74 and 3 at 3.81 Å)", "La3": "4 Sn (3 at 3.31 and 1 at 3.40 Å), 4 Zn (3 at 3.32 and 1 at 3.48 Å) and 6 La (3 at 3.87 and 3 at 3.90 Å)", "Zn1": "8 La (2 at 3.23 and 6 at 3.29 Å)", "Zn2": "8 La (6 at 3.32 and 2 at 3.48 Å)", "Zn3": "8 La at 3.11 to 3.48 Å", "Sn": "8 La at 3.31 to 3.41 Å"}, "shortest_distances_of_other_pairs_Å": {"Zn–Zn": 3.75, "Zn–Sn": 3.85}, "lowest_mixture_of_other_formulas": [{"formula": "La5Sn3", "space_group": "P6_3/mcm", "share_of_atoms": 0.444, "formation_energy_eV_per_atom": -0.832, "structure_is_from": "the Materials Project"}, {"formula": "LaZn2", "space_group": "Imma", "share_of_atoms": 0.333, "formation_energy_eV_per_atom": -0.4, "structure_is_from": "the Materials Project"}, {"formula": "LaZn", "space_group": "Pm-3m", "share_of_atoms": 0.222, "formation_energy_eV_per_atom": -0.329, "structure_is_from": "the Materials Project"}], "energy_above_that_mixture_meV_per_atom": 70}, "notes_on_the_results": {"notes": ["No lower state came from starting with parallel or opposed spins. The first, coarse run had moments, which died in the relaxation."]}, "run_times": {"relaxation_and_ground_state": ["The learned potential PET-MAD, first guess at the structure, which DFT may not use (12 atoms): 14 s on 4 vCPUs (AMD EPYC).", "r²SCAN single point, 12 runs (12 atoms): from 14 s (144 k-points, light settings) to 41 s (144 k-points, spin-polarised, light settings) on 4 vCPUs (AMD EPYC), summing to 5.8 min.", "r²SCAN relaxation, 2 runs (12 atoms, 144 k-points, spin-polarised, 5 steps): 17 to 21 s each on 16 vCPUs (AMD EPYC).", "r²SCAN single point with band energies (12 atoms, 144 k-points, bands at 69 k-points): 13 s on 16 vCPUs (AMD EPYC).", "r²SCAN single point with density of states (12 atoms, 81 k-points, 648-point k-mesh for the density of states): 11 s on 16 vCPUs (AMD EPYC).", "r²SCAN+SOC single point with density of states (12 atoms, 81 k-points, 648-point k-mesh for the density of states): 49 s on 16 vCPUs (AMD EPYC).", "Together these used 54 vCPU-minutes."]}}